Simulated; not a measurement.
{"formula": "C2H9ClFeN3O3S", "space_group": "P-1", "property": "effective masses", "method": {"name": "r²SCAN+rVV10 without spin–orbit coupling or phonons, as the bare bands' conductivity masses, averaged over each edge's carriers at 300 K", "program": "The DFT code and BoltzTraP2 26.3.1"}, "notes": ["A carrier's mass is the harmonic mean over directions.", "The distance to the next band is the least at one k-point, among the states within 0.1 eV of the edge.", "A density-of-states mass gives the effective density of states at 300 K, and can lie under the conductivity mass where a band isn't parabolic.", "Values are capped at 50 mₑ. A heavier mass is only rough, and the interpolation's noise can make it far too light.", "Coordinates of k are in the reciprocal axes of the conventional cell."], "caution": "The crystal's structure or ground state is in some doubt; see the notes after the results.", "structure": {"cell": {"a": 6.464, "b": 7.87, "c": 9.546, "alpha": 106.98, "beta": 90.64, "gamma": 113.1}, "sites": [["Fe", "2i", 0.0329, 0.3408, 0.4465], ["C", "2i", 0.252, 0.6566, 0.2782], ["C", "2i", 0.3349, 0.8683, 0.2849], ["O", "2i", 0.0891, 0.9011, 0.8472], ["O", "2i", 0.1615, 0.3384, 0.9516], ["O", "2i", 0.2059, 0.1784, 0.6149], ["N", "2i", 0.0451, 0.7891, 0.7281], ["N", "2i", 0.1433, 0.263, 0.555], ["N", "2i", 0.2875, 0.8773, 0.1351], ["H", "2i", 0.0772, 0.5715, 0.2234], ["H", "2i", 0.112, 0.806, 0.0986], ["H", "2i", 0.2654, 0.3127, 0.0088], ["H", "2i", 0.247, 0.9429, 0.3583], ["H", "2i", 0.2573, 0.4363, 0.9094], ["H", "2i", 0.3592, 0.5898, 0.2197], ["H", "2i", 0.3478, 1.0216, 0.1376], ["H", "2i", 0.3644, 0.8098, 0.0566], ["H", "2i", 0.5168, 0.9484, 0.323], ["S", "2i", 0.2708, 0.6382, 0.4639], ["Cl", "2i", 0.4709, 0.6836, 0.8479]], "relaxed_in": "r²SCAN+rVV10", "starting_structure": "a measured one from the Crystallography Open Database"}, "values": {"electron_mass_mₑ": 28, "electron_masses_by_direction_mₑ": {"at 8° from [110]": 12, "at 10° from the normal to the ab plane": 46, "at 19° from [1−10]": "over 50"}, "electron_density_of_states_mass_mₑ": 14, "effective_density_of_conduction_states_at_300_K_per_cm3": 1.3e+21, "conduction_bottom_at": "zone-boundary point k = (0, 0.5, 0)", "distance_to_the_next_conduction_band_eV": 0.43, "hole_mass_mₑ": 9.0, "hole_masses_by_direction_mₑ": {"at 10° from b": 3.9, "at 15° from the normal to the bc plane": 19, "at 3° from the normal to the ab plane": 40}, "hole_density_of_states_mass_mₑ": 10, "effective_density_of_valence_states_at_300_K_per_cm3": 7.9e+20, "valence_top_at": "zone-boundary point k = (0, 0.5, −0.5)", "distance_to_the_next_valence_band_eV": 0.2}, "ground_state": {"method": "r²SCAN+rVV10", "program": "dft", "energy_above_hull_meV_per_atom": 317, "magnetic_order": "none"}, "notes_on_the_results": {"notes": ["Electrons, whose edge lies at the zone-boundary point k = (0, 0.5, 0): 12.3 mₑ at 8° from [110], 45.9 at 10° from the normal to the ab plane and 160 at 19° from [1−10], with a harmonic mean of 27.5. Their density-of-states mass, with all bands and valleys, is 13.8 mₑ. At the edge's own wavevector, the next band lies 0.58 eV higher. Among the states within 0.1 eV of the edge, that vertical distance falls to about 0.43 eV.", "The remaining notes are on the crystal's structure and ground state.", "Its volume ends 6% smaller than in the measured structure from which it began. The calculation leaves out thermal and zero-point expansion.", "In our tests on crystals of molecules, so narrow a gap in r²SCAN+rVV10 was typically 40 to 50% narrower than HSE06's."], "on_the_method": {"known_error": "We have no test on crystals of molecules or on bands as narrow as its electrons' and holes', whose masses depend strongly on the functional, and whose real carriers often hop as small polarons."}}, "run_times": {"this_property": ["r²SCAN+rVV10 single point with band energies, 5 runs (40 atoms, 24 k-points): from 5 s (bands at 1 k-point) to 27 s (bands at 305 k-points) on 16 vCPUs (AMD EPYC), summing to 91 s.", "BoltzTraP2, band interpolation and Boltzmann transport (40 atoms, 5 bands, 343 irreducible k-points): 3 s on 4 vCPUs (Intel Xeon).", "Together these used 24 vCPU-minutes."]}}